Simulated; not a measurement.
{"formula": "MgB2C2", "space_group": "Cmce", "property": "elastic stiffness", "method": {"name": "r²SCAN, from the stresses under strains of about 1% with the atoms relaxed, at 0 K", "program": "dft", "known_error": "In our tests of r²SCAN on semiconductors and insulators without moments, the bulk modulus was typically 6% from the measured one (167 crystals), and the shear modulus 4%, mostly too high (57)."}, "notes": ["The constants are the independent ones, in Voigt's notation, with x along a and y in the plane of a and b.", "The first three moduli are a polycrystal's, as Hill's means of Reuss's and Voigt's bounds, and they give the sound speeds and the Debye temperature. The hydrostatic bulk modulus is a single crystal's, in the limit of zero pressure. The minimum conductivity is Cahill's estimate of what vibrations alone would carry in the same solid fully disordered, at high temperature, and isn't the crystal's.", "An elastically stable crystal can still have unstable vibrations.", "The remaining notes are on the crystal's structure and ground state.", "The gap in r²SCAN is typically 20 to 30% too narrow, by our tests."], "caution": "Some of these results are doubtful; see the notes after them.", "structure": {"cell": {"a": 10.881, "b": 9.429, "c": 7.413}, "sites": [["Mg", "8d", 0.1523, 0, 0], ["Mg", "8f", 0, 0.221, 0.4893], ["B", "8e", 0.25, 0.0941, 0.25], ["B", "8f", 0, 0.0883, 0.2242], ["B", "16g", 0.1278, 0.1592, 0.7448], ["C", "8e", 0.25, 0.4267, 0.25], ["C", "8f", 0, 0.0795, 0.7696], ["C", "16g", 0.1245, 0.1746, 0.2238]], "relaxed_in": "r²SCAN", "starting_structure": "a calculated one from the Materials Project"}, "values": {"bulk_modulus_GPa": 165, "shear_modulus_GPa": 112, "young_modulus_GPa": 274, "poisson_ratio": 0.22, "elastically_stable": true, "elastic_constants_GPa": {"C11": 604, "C12": 73.5, "C13": 29.6, "C22": 595, "C23": 31.9, "C33": 211, "C44": 42.2, "C55": 36.3, "C66": 243}, "density_g_per_cm3": 2.44, "hydrostatic_bulk_modulus_GPa": 144, "bulk_modulus_bounds_GPa": [144, 187], "shear_modulus_bounds_GPa": [74.5, 149], "universal_anisotropy_index": 5.3, "bulk_over_shear_modulus": 1.48, "young_moduli_along_x_y_z_GPa": [592, 583, 208], "linear_compressibilities_along_x_y_z_per_TPa": [1.29, 1.29, 4.36], "longitudinal_sound_speed_km_per_s": 11.3, "transverse_sound_speed_km_per_s": 6.77, "mean_sound_speed_km_per_s": 7.49, "debye_temperature_K": 1053, "minimum_lattice_thermal_conductivity_W_per_m_K": 3.1}, "ground_state": {"method": "r²SCAN", "program": "dft", "energy_above_hull_meV_per_atom": 0, "magnetic_order": "none"}, "notes_on_the_results": {"notes": ["The crystal is so anisotropic that its polycrystal's shear modulus, and what follows from that, is only a rough guide."]}, "run_times": {"this_property": ["r²SCAN relaxation in a fixed cell for the elastic constants, 7 runs (40 atoms, 48 k-points): from 10 s (2 steps) to 27 s (5 steps) on 16 vCPUs, summing to 1.9 min."]}}